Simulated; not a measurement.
{"film": "amorphous In–Ga–Zn oxide (In:Ga:Zn = 1:4:1)", "defect": "two H in an oxygen vacancy", "method": "Plane-wave PAW DFT in VASP 6.6.1, with the potentials In_d, Ga_d_GW, Zn, O and H, at 450 eV, in a periodic amorphous cell of about 72 metal atoms, made self-consistent at the one k-point (¼, ¼, ¼). Each run begins with a rough one in PBEsol, which in a charged cell gives a BRMIX warning, as it starts from neutral atoms. Every run is a single point at a structure that r²SCAN relaxed in our DFT code, in a cell that a learned potential had quenched. A defect's structure is a minimum from a search about one site. It needn't be the lowest there, nor its charge the stable one. The cell has one defect for about 100 O, and a uniform background cancels any charge. Its O are matched to the perfect film's by the least movement, which also names any vacant site, and a distance from the defect is from the nearest of that site and its H. r²SCAN and LAK are meta-GGAs, and HSE06 is a screened hybrid. A shift is a core electron's binding energy, as XPS sees it, less its element's mean in the perfect cell. An initial-state shift has no hole, and is that of the depth of r²SCAN's 1s level, for the metals too. A shift with the hole comes from the cost in total energy of taking an electron from one atom's O 1s, In 3d, Ga 2p or Zn 2p shell and out of the cell, while the valence electrons relax, without spin, and the atoms and the other core electrons are held. That cost less the 1s level's depth is set against its mean over eight O, or two atoms of that metal, drawn at random from the perfect cell, and the difference is added to the initial-state shift. A defect's cell is aligned with the perfect one on the levels of the half of the atoms that lie furthest from the defect. The atoms described are any hydroxyl's O, the nearest metal to any H on metal and, where electrons are trapped, the nearby metal or pair of metals whose spheres gain most s electrons in r²SCAN. Beside an H, those must also match the metals that hold the electrons in our DFT code. If that leaves no O or no metal, the most changed one is added, which is that within 4 Å whose 1s level the defect moves most, up or down. In, Ga and Zn count as bonded to O within 2.65, 2.35 and 2.5 Å, and to H within 2.45, 2.2 and 2.25, and H to O within 1.3.", "film's_making": "The film is modelled by 8 cubic, periodic and stoichiometric cells of 174 atoms, with no surface and no hydrogen of their own. A learned potential cooled each from a melt, at 10 K/ps from 1,900 to 700 K, at no pressure. r²SCAN relaxed the cells to zero pressure, though a cube keeps a shear stress of about 1 GPa, and aged them: it put a vacancy (neutral, and +2) or a proton at each O, or a hydride beside each metal atom, relaxed, undid that and relaxed again, and kept any form that was over 0.04 eV lower with no O–O or metal–metal bond. A wider search can still find lower ones. A sputtered or ALD film isn't made so, and its structure may differ.", "known_errors": "An initial-state shift can have the wrong sign beside a defect: in our first 450 or so defects, r²SCAN's hole added 0.4 to 1.0 eV at a hydroxyl, and took 0.3 to 1.0 eV from a metal with trapped electrons, 0.2 ± 0.1 from a hydride's metal and 0.1 ± 0.2 from an O beside a vacancy. Beside a charged defect that was alone, with no free carriers, the shifts would be roughly 0.2 eV higher for each positive charge and lower for each negative one, which can be 100% of them, and that isn't added. The few drawn atoms leave the zero of the shifts with a hole unsure by about 0.04 eV, or 8% of a shift of 0.5 eV. In five defects' cells, a cutoff of 600 eV or four k-points moved r²SCAN's shifts by at most 0.01 eV, or 2% of their mean size. Between gases, such shifts were within about 5% of those of PySCF with all electrons, though each metal had only two or three gases. No larger cell was tried, and no second code has repeated a film.", "lab_check": "Against hydroxyls' measured O 1s shifts in eight crystalline hydroxides and oxyhydroxides, r²SCAN's were 14% (0.16 eV) off on average, mostly too small, which passes our bar of 25%. LAK's and HSE06's were 12% off. In amorphous InGaZnO₄, ZnGa₂O₄ and ZnAl₂O₄, seven separations of O 1s from a metal's line, less the same in that metal's own oxide, were 92% (0.23 eV) off in r²SCAN, which misses that bar, though the sources themselves scatter by 0.1 to 0.3 eV. The shifts of metal–metal bonds in GaSe and InSe had the right sign and were 33% too small, but are too few for a test. No shift at a vacancy or a hydride was checked.", "series": "XPS shifts: pairs of H in oxygen vacancies in amorphous In–Ga–Zn oxide (In:Ga:Zn = 1:4:1)", "cell": {"name": "cell 6, site 131", "atoms_with_no_defect": "In12 Ga48 Zn12 O102", "side_Å": 13.08, "film's_density_g/cm³": 5.53}, "charge": "0", "hydrogen_is": "two H on metals", "metals_about_the_vacant_site_in_the_perfect_film": "Ga3", "atoms_within_4_Å_of_the_defect_or_described_below,_by_their_numbers_in_this_cell,_xyz_in_Å": "the vacant site: -0.36 0.38 0.92; H 173: 0.00 0.00 0.00; H 174: 0.99 -0.96 1.82; Ga 52: 1.44 0.57 -0.13; Ga 53: 0.15 -0.42 3.01; In 1: 2.94 -1.81 1.48; O 84: -0.16 1.45 3.26; O 80: 1.91 1.71 1.32; O 97: 1.23 -0.69 4.49; O 132: 1.36 1.79 -1.55; O 107: 2.31 -3.07 3.00; O 141: 1.71 -3.22 0.21; O 113: 2.90 -0.59 -0.31; Zn 65: -0.23 2.73 -0.89; O 92: -1.40 -2.32 0.99; O 143: -1.84 1.74 -1.39; O 124: -0.53 3.28 0.97; Ga 51: 0.72 2.74 2.26; O 102: -1.59 -0.82 3.28; O 167: -1.31 -1.55 -2.16; Ga 41: -0.07 -3.52 0.59; O 75: 3.97 -0.25 2.50; Ga 44: -3.16 1.25 -0.30; Zn 67: -1.64 0.38 -2.72; O 154: -3.34 1.38 1.53; In 6: -2.19 1.84 3.15; O 125: 1.55 -0.81 -2.83; Zn 63: -2.46 -2.16 -0.65; Ga 39: 0.22 -2.09 -2.98; O 119: -3.60 -0.50 -0.54; Ga 18: 3.61 1.57 2.27; Ga 17: 1.42 1.03 -3.24; In 5: 1.85 -2.71 4.95; O 78: 0.04 -4.58 2.13; Ga 23: -2.52 -2.36 2.70", "about_this_form": ["The film doesn't go back once this defect is undone, so its changes include a lasting rearrangement."], "atoms": [{"line": "O 1s of atom 113", "is": "the most changed O within 4 Å", "neighbours_(and_how_many_O_each_metal_has)": "Ga at 1.87 Å (3 O), Zn at 2.08 Å (4 O), In at 2.17 Å (5 O), Ga at 2.29 Å (5 O)", "from_the_defect_Å": 2.87, "in_the_perfect_film": "Ga at 1.81 Å (4 O), Zn at 2.03 Å (4 O), In at 2.12 Å (6 O)", "moved_from_there_Å": 0.36, "initial-state_shift_in_r²SCAN_eV": 0.21, "of_which_the_change_from_the_perfect_film_eV": 0.41, "shift_with_the_hole_eV": {"r²SCAN": -0.11, "LAK": -0.12, "HSE06": -0.1}}, {"line": "Ga 2p of atom 52", "is": "the nearest metal to an H on metal", "neighbours": "O at 1.87, 1.88 and 1.90 Å; H at 1.55 Å; nearest metal Zn at 2.83 Å", "from_the_defect_Å": 1.55, "in_the_perfect_film": "O at 1.81, 1.85, 1.86 and 1.90 Å; nearest metal Zn at 2.88 Å", "moved_from_there_Å": 0.33, "initial-state_shift_in_r²SCAN_eV": 0.0, "of_which_the_change_from_the_perfect_film_eV": -0.14, "shift_with_the_hole_eV": {"r²SCAN": -0.14, "LAK": -0.13, "HSE06": -0.18}}, {"line": "Ga 2p of atom 53", "is": "the nearest metal to an H on metal", "neighbours": "O at 1.81, 1.84 and 1.91 Å; H at 1.56 Å; nearest metal In at 3.19 Å", "from_the_defect_Å": 1.56, "in_the_perfect_film": "O at 1.81, 1.84, 1.85 and 1.90 Å; nearest metal Ga at 3.13 Å", "moved_from_there_Å": 1.2, "initial-state_shift_in_r²SCAN_eV": 0.22, "of_which_the_change_from_the_perfect_film_eV": 0.32, "shift_with_the_hole_eV": {"r²SCAN": 0.0, "LAK": 0.0, "HSE06": -0.01}}], "other_atoms_within_4_Å": {"columns": "the atom (and its neighbours), its distance from the defect in Å, its initial-state shift in r²SCAN, and the change in that from the perfect film, in eV", "rows": ["In 1 (5 O and 1 H, was 6 O) 2.15 0.07 0.28", "O 84 (InGa2, was In2Ga) 2.58 0.60 0.31", "O 80 (Ga3) 2.66 0.13 0.07", "O 97 (In2Ga) 2.70 -0.02 -0.15", "O 132 (Ga2Zn) 2.73 0.07 -0.29", "O 107 (In2Ga, was In2Ga2) 2.75 -0.30 -0.12", "O 141 (InGa2) 2.87 -0.12 -0.01", "Zn 65 (4 O) 2.88 -0.09 -0.04", "O 92 (Ga2Zn) 2.88 -0.73 -0.35", "O 143 (GaZn2) 2.89 0.02 0.33", "O 124 (Ga2Zn) 2.91 0.20 -0.12", "Ga 51 (4 O) 2.92 0.20 0.08", "O 102 (Ga2Zn) 2.93 -0.15 -0.10", "O 167 (InGaZn2) 2.96 0.01 -0.12", "Ga 41 (4 O) 3.03 -0.22 -0.19", "O 75 (In2Ga) 3.13 0.07 0.38", "Ga 44 (4 O) 3.18 0.32 0.34", "Zn 67 (4 O) 3.20 -0.08 -0.01", "O 154 (InGa2) 3.20 0.39 -0.04", "In 6 (4 O) 3.24 0.30 -0.07", "O 125 (Ga3) 3.33 0.77 0.09", "Zn 63 (4 O, was 5 O) 3.34 -0.22 -0.10", "Ga 39 (4 O) 3.65 0.04 -0.04", "O 119 (Ga2Zn) 3.66 -0.35 -0.18", "Ga 18 (5 O) 3.66 -0.14 0.09", "Ga 17 (4 O) 3.68 0.28 -0.11", "In 5 (5 O) 3.69 -0.31 -0.52", "O 78 (Ga3) 3.75 0.16 -0.27", "Ga 23 (5 O, was 4 O) 3.88 -0.36 -0.05"]}, "initial-state_shifts_in_r²SCAN_of_the_cell's_101_O": {"mean_change_from_the_perfect_film_of_the_17_within_4_Å_eV": -0.01, "greatest_eV": {"here": 1.16, "at_the_same_sites_in_the_perfect_film": 0.88}, "number_over_+0.8_eV": {"here": 1, "at_the_same_sites_in_the_perfect_film": 1}}, "mean_seconds_for_one_hole_on_16_vCPUs,_with_the_last_two_starting_from_r²SCAN's_orbitals": {"the start in PBEsol": 285, "r²SCAN": 457, "LAK": 472, "HSE06": 2767}, "run_times": ["r²SCAN ground state, with core levels and field gradients, in VASP, 2 runs (174 to 175 atoms): 568 to 579 s each on 16 vCPUs (AMD EPYC, Intel Xeon).", "single points with a core hole in r²SCAN, then LAK, then HSE06, in VASP, 3 runs (175 atoms): 3,108 to 4,678 s each on 16 vCPUs (AMD EPYC, Intel Xeon).", "LAK ground state, with core levels and field gradients, in VASP (175 atoms): 846 s on 16 vCPUs (Intel Xeon).", "HSE06 ground state, with core levels and field gradients, in VASP (175 atoms): 2,881 s on 16 vCPUs (Intel Xeon)."]}